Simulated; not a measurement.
{"formula": "La2PdCu", "space_group": "Amm2", "property": "relaxed structure and formation energy", "method": {"name": "r²SCAN", "program": "dft", "known_error": "On alloys and other crystals with few anions or none in our tests, it missed measured formation enthalpies by 0.05 eV per atom and volumes by 1.5% on average. Its competing phases and elements may have used one too. Put on one zero, their energies agreed within 0.13 meV per atom in nine of ten, but about one magnetic run in fifty ended in another state."}, "notes": ["A learned potential took the relaxation's first steps, and DFT finished it. No distortion of lower symmetry was looked for, except any that an order of spins or orbitals brings, so the crystal may be unstable against one.", "The hull is built from a list of measured and predicted phases of these elements, in the same method. Most of those were relaxed by a learned potential and then loosely by DFT, which in a few left the potential's cell as it was.", "In our tests the cohesive energies of 22 transition metals missed by 0.4 eV per atom on average, and a compound carries its elements' errors in proportion.", "The states at the Fermi level are averaged over about 0.1 eV.", "A label such as La1 counts that element's sites, in the structure's order.", "The formation energy is relative to double hcp La, fcc Pd (ferromagnetic in r²SCAN, unlike the real metal; the moments lower that metal by about 10 meV per Pd atom) and fcc Cu."], "structure": {"cell": {"a": 4.638, "b": 3.982, "c": 11.05}, "sites": [["La", "2a", 0, 0, 0], ["La", "2b", 0.5, 0, 0.2704], ["Pd", "2a", 0, 0, 0.7096], ["Cu", "2b", 0.5, 0, 0.56]], "relaxed_in": "r²SCAN", "before_relaxation": {"source": "a calculated one from the Open Quantum Materials Database", "space_group": "Amm2", "cell": {"a": 4.646, "b": 3.983, "c": 11.11}, "sites": [["La", "2a", 0, 0, 0], ["La", "2b", 0.5, 0, 0.2727], ["Pd", "2a", 0, 0, 0.7123], ["Cu", "2b", 0.5, 0, 0.5603]]}}, "values": {"formation_energy_eV_per_atom": -0.488, "energy_above_hull_meV_per_atom": 16, "cohesive_energy_eV_per_atom": 4.45, "band_gap_eV": 0.0, "states_at_fermi_level_per_eV_per_atom": 0.98, "unenhanced_sommerfeld_coefficient_mJ_per_K2_per_mol_of_atoms": 2.31, "density_g_per_cm3": 7.29, "volume_Å3_per_atom": 25.51, "magnetic_order": "none", "dimensions_of_bonding": 3, "is_polar": true, "nearest_neighbours_Å": {"Pd–Cu": 2.85, "La–Pd": 3.05, "La–Cu": 3.06}, "neighbours": {"La1": "3 Pd (2 at 3.05 and 1 at 3.21 Å), 4 Cu at 3.13 Å and 8 La (2 at 3.78, 4 at 3.97 and 2 at 3.98 Å)", "La2": "3 Cu (2 at 3.06 and 1 at 3.20 Å), 4 Pd at 3.13 Å and 8 La (2 at 3.78, 4 at 3.97 and 2 at 3.98 Å)", "Pd": "2 Cu at 2.85 Å and 7 La (2 at 3.05, 4 at 3.13 and 1 at 3.21 Å)", "Cu": "2 Pd at 2.85 Å and 7 La (2 at 3.06, 4 at 3.13 and 1 at 3.20 Å)"}, "shortest_distances_of_other_pairs_Å": {"Pd–Pd": 3.98, "Cu–Cu": 3.98}, "lowest_mixture_of_other_formulas": [{"formula": "LaCu2", "space_group": "P6/mmm", "share_of_atoms": 0.375, "formation_energy_eV_per_atom": -0.195, "structure_is_from": "the Materials Project"}, {"formula": "LaPd", "space_group": "Cmcm", "share_of_atoms": 0.312, "formation_energy_eV_per_atom": -0.844, "structure_is_from": "the Materials Project"}, {"formula": "La7Pd3", "space_group": "P6_3mc", "share_of_atoms": 0.312, "formation_energy_eV_per_atom": -0.534, "structure_is_from": "the Materials Project"}], "energy_above_that_mixture_meV_per_atom": 16}, "notes_on_the_results": {"notes": ["Learned potentials relaxed some other structures of this formula and put them higher, and DFT didn't calculate them. The nearest is in space group Fm-3m, and is estimated to lie about 70 meV per atom higher.", "The relaxed crystal is itself among the listed phases, one from OQMD.", "No lower state came from starting with parallel or opposed spins."]}, "run_times": {"relaxation_and_ground_state": ["The learned potential PET-MAD, first guess at the structure, which DFT may not use (4 atoms): 9 s on 4 vCPUs (Intel Xeon).", "r²SCAN single point, 14 runs: from 10 s (4 atoms, 320 k-points, light settings) to 68 s (8 atoms, 160 k-points, spin-polarised, light settings) on 4 vCPUs (AMD EPYC), summing to 7.0 min.", "r²SCAN single point, 2 runs (8 atoms, 192 k-points, spin-polarised, light settings): 27 to 37 s each on 16 vCPUs (AMD EPYC).", "r²SCAN relaxation (4 atoms, 420 k-points, 7 steps): 34 s on 4 vCPUs (AMD EPYC).", "r²SCAN relaxation (4 atoms, 2,112 k-points, 7 steps): 39 s on 16 vCPUs (AMD EPYC).", "r²SCAN single point with band energies (4 atoms, 420 k-points, bands at 318 k-points): 32 s on 4 vCPUs (AMD EPYC).", "Together these used 61 vCPU-minutes."]}}